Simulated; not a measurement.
{"formula": "Ag3Zn4F12", "space_group": "Im-3", "property": "magnetic ground state among collinear orders", "method": {"name": "r²SCAN", "program": "dft", "known_error": "On oxides and halides that come out as metals without a U in our tests, it told rightly whether a magnet has a net moment or is an antiferromagnet in 25 of 44, and gave moments to 32 of 38 that have no magnetic order. Its competing phases and elements may have used one too. Put on one zero, their energies agreed within 0.13 meV per atom in nine of ten, but about one magnetic run in fifty ended in another state."}, "notes": ["The moments are spins alone, and a site's is that within a sphere whose radius is about 0.4 of its atom's shortest bond.", "Without a U, r²SCAN can turn an insulating oxide or halide with moments into a metal.", "r²SCAN can give a metal moments that are too large, or that the real one lacks, and can choose the wrong order."], "caution": "Some of these results are doubtful; see the notes after them.", "values": {"magnetic_order": "ferromagnetic", "kind_of_order_is_decided_in_this_method": false, "net_moment_μB_per_formula_unit": 1.0, "magnetisation_T": 0.048, "site_moments_μB": {"Ag": 0.23}, "spin_polarisation_at_fermi_level_percent": -100, "whole_band_gap_of_the_insulating_spin_eV": 2.88, "list_of_orders": [{"order": "parallel spins", "energy_meV_per_magnetic_atom": 0}, {"order": "spins opposed in 2/3 of the Ag–Ag pairs at 3.94 Å", "energy_meV_per_magnetic_atom": 0.3}, {"order": "spins opposed in all of the Ag–Ag pairs at 3.94 Å", "energy_meV_per_magnetic_atom": 1.7}, {"order": "spins opposed in 1/3 of the Ag–Ag pairs at 3.94 Å", "energy_meV_per_magnetic_atom": 1.8}]}, "structure": {"cell": {"a": 7.877}, "sites": [["Ag", "6b", 0, 0.5, 0.5], ["Zn", "8c", 0.25, 0.25, 0.25], ["F", "24g", 0, 0.2091, 0.2969]], "relaxed_in": "r²SCAN", "starting_structure": "a calculated one from the Alexandria database"}, "ground_state": {"method": "r²SCAN", "program": "dft", "energy_above_hull_meV_per_atom": 21}, "notes_on_the_results": {"notes": ["By their coarse meshes of k-points, the list's energies can be several meV off.", "The polarisation is averaged over about 0.1 eV, and is negative since it favours the minority spin.", "The magnetic order is undecided, since the lowest states are too close to rank with confidence. One of them has a net moment of 0.3 μB per formula unit, and the values are for another.", "This is the lowest state found from five collinear starts. The list's distances and energies, per Ag, are from rougher runs with fewer k-points, on the structure relaxed from parallel spins. With the full k-points, and relaxed only where that promised a gain, the best other state lies 0.3 meV per Ag higher. The list leaves out the state without moments, which lies at +39.", "It is a half-metal, with its gap in the majority spin."]}}